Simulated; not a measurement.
{"title": "Si₂H₆(g) → SiH₃* + SiH₃*, at the two atoms of one dimer (bare As and bare As) on InAs(001)-β2(2×4)", "sort": "dissociative adsorption", "process": "epitaxy on InAs from the vapour, or its doping, pretreatment or contamination", "equation": "Si₂H₆(g) → SiH₃* + SiH₃*", "surface": "InAs(001)-β2(2×4): two As dimers on top and one in a trench. It is clean. The site is the two atoms of one dimer (As and As), which are bare. That dimer is a top one. In the equation, * marks a group on the surface.", "molecules": ["disilane"], "series": [{"series": "dissociative adsorption, as the crystal changes (reaction: Si₂H₆(g) → SiH₃* + SiH₃*; face: (001)-β2(2×4); cover of the other sites: none; at the two atoms of one dimer (bare As and bare As))", "what_changes": "the crystal", "here": "InAs"}, {"series": "dissociative adsorption, as the reaction changes (crystal: InAs; face: (001)-β2(2×4); cover of the other sites: none; at the two atoms of one dimer (bare As and bare As))", "what_changes": "the reaction", "here": "Si₂H₆(g) → SiH₃* + SiH₃*"}, {"series": "dissociative adsorption, as the face changes (reaction: Si₂H₆(g) → SiH₃* + SiH₃*; crystal: InAs; cover of the other sites: none)", "what_changes": "the face", "here": "(001)-β2(2×4), at the two atoms of one dimer (bare As and bare As)"}, {"series": "dissociative adsorption, as the site changes (reaction: Si₂H₆(g) → SiH₃* + SiH₃*; crystal: InAs; face: (001)-β2(2×4); cover of the other sites: none)", "what_changes": "the site", "here": "at the two atoms of one dimer (bare As and bare As)"}], "method": {"slab": "The slab has 7 atomic layers, and was built at the bulk's r²SCAN+rVV10 lattice constants. Its lowest two layers are held, as is the underside's ending of H on three dangling bonds in four. The top's reconstruction and cover were chosen, and weren't tested against others. For this record DFT relaxed all but the 56 held atoms of the slab's 124 (In₄₄As₅₆H₂₄), in a periodic cell of 17.20 by 17.20 Å at 90° (2.96 nm²) that is 27.5 Å high.", "dft": "Plane-wave PAW DFT in our DFT code, with a cutoff of 510 eV (around which the plane waves fade out), the single k-point (0.25, 0.25), Gaussian smearing of 0.02 eV and a dipole correction. Each gas is one molecule in a box, at the same cutoff. Structures were converged on r²SCAN+rVV10's own forces, to 0.03 eV/Å unless a doubt says otherwise, by our optimiser, in which a learned potential only chooses the next point. Each energy is then a single point with a search for lower electronic states, magnetic ones included. The values in HSE06-D3(BJ), rev-vdW-DF2 and RPBE are such single points on r²SCAN+rVV10's structures, and not those methods' own minima or saddles. RPBE has no dispersion term, so can put a state that dispersion binds, as it does a large adsorbed molecule, far too high.", "search": "Paths were searched with the potential PET-MAD (PET-MAD-S 1.6, learned from r²SCAN without spin), with D3(BJ) added. From 2 choices of reacting atoms it relaxed 109 poses with the bonds half made, tried to climb from 17 of them to saddles, and drove the bonds from 10 other starts, and found 14 paths, repeats included. 4 of the lowest paths were then tried in DFT. The record gives one that runs downhill from the gas if there is one, and otherwise the lowest, preferring those without side reactions. Each saddle has a negative curvature in DFT, and was followed down on both sides. A lower path, or another reaction altogether, may exist. Any barrier between the gas and the path's start wasn't searched for in DFT. For the adsorbed gas, DFT also began from a like step's form, with this step's elements put in and relaxed on a learned potential.", "zero_point_terms": "They are harmonic, from the vibrations of 14 atoms at and around the reacting bonds, with all the others held. Each is for r²SCAN+rVV10's own states, and needn't suit a method whose value is between others.", "warnings": "The optimiser's points go through the program's interface for dynamics, which can warn of a trajectory's energy whenever the search jumps to an unrelated structure. A real change of electronic state at a given structure shows against its single point, and is then listed as a doubt."}, "known_errors": ["This sort of step missed our check against measurements. Against 3 measured activation energies of hydrides' and HCl's sticking on Si(001) and Ge(001), with zero-point terms added and the lowest of our mechanisms for each, r²SCAN+rVV10 was off by 0.33 eV on average (98% of their mean size), and too low in each. On the same structures the error was 0.26 eV (77%) in HSE06-D3(BJ), 0.21 eV (62%) in rev-vdW-DF2, 0.19 eV (57%) in RPBE. An apparent activation energy of sticking is only a rough measure of the saddle's energy from the gas.", "In 94 random steps of this kind, a second search with two to four times the tries found a path more than 0.1 eV lower, or one with no barrier, in 6, where barriers averaged 1.0 eV. Six slower ones hadn't ended, and neither search can find a mechanism that wasn't among its routes.", "On our structures, mostly of non-metals, VASP's single points repeated 133 of r²SCAN+rVV10's barriers to 0.008 eV on average (1% of their mean size), and 159 reaction energies to 0.012 eV (1%). A finer k-mesh moved such values by under 0.01 eV on average (under 1%), and by 0.17 eV at most.", "Energies are electronic ones, extrapolated to no smearing, with no zero-point, thermal or entropy terms and no spin–orbit coupling. They hold for this slab and coverage, and the slab's size wasn't varied for this case."], "reacting_bonds": {"site_and_mechanism": "SiH₃ goes to a surface As atom and SiH₃ to the other", "bonds_to_form": ["Si125–As6", "Si126–As4"], "bonds_to_break": ["Si125–Si126"], "bonds_free_to_break_or_stay": ["As4–As6"]}, "outcome": "One saddle was found on the path.", "values": [{"quantity": "barrier", "definition": "The energy of the saddle less that of the adsorbed complex. The path itself starts 0.16 eV above the latter, and no barrier between those two was calculated. In RPBE, another of the path's saddles or minima gives a larger value, which is the one given.", "eV": {"r²SCAN+rVV10": 1.89, "HSE06-D3(BJ)": 1.97, "rev-vdW-DF2": 1.67, "RPBE": 1.53}, "agreement": "The slab's 3 methods with dispersion span 0.30 eV, or 16% of r²SCAN+rVV10's value.", "zero_point_term_to_add_eV": {"r²SCAN+rVV10": -0.03}}, {"quantity": "saddle's energy from the gas", "definition": "The energy of the saddle less that of the reactants apart. It's negative where the saddle lies below the gas's level.", "eV": {"r²SCAN+rVV10": 1.35, "HSE06-D3(BJ)": 1.2, "rev-vdW-DF2": 1.23, "RPBE": 1.79}, "agreement": "The slab's 3 methods with dispersion agree on the sign, and span 0.15 eV, or 11% of r²SCAN+rVV10's value. RPBE, without dispersion, has the same sign as r²SCAN+rVV10.", "zero_point_term_to_add_eV": {"r²SCAN+rVV10": -0.01}}, {"quantity": "reverse barrier", "definition": "The energy of the saddle less that of the path's end.", "eV": {"r²SCAN+rVV10": 1.12, "HSE06-D3(BJ)": 1.17, "rev-vdW-DF2": 1.05, "RPBE": 0.93}, "agreement": "The slab's 3 methods with dispersion span 0.12 eV, or 11% of r²SCAN+rVV10's value.", "zero_point_term_to_add_eV": {"r²SCAN+rVV10": -0.03}}, {"quantity": "largest rise", "definition": "Each method's own largest rise from one state to a later one, between the reactants and the products, among the states that it calculated. In r²SCAN+rVV10 it's from the adsorbed complex to the saddle.", "eV": {"r²SCAN+rVV10": 1.89, "HSE06-D3(BJ)": 1.97, "rev-vdW-DF2": 1.67, "RPBE": 1.79}, "agreement": "The slab's 3 methods with dispersion span 0.30 eV, or 16% of r²SCAN+rVV10's value.", "zero_point_term_to_add_eV": {"r²SCAN+rVV10": -0.03}}, {"quantity": "adsorption energy", "definition": "The energy of the adsorbed complex less that of the reactants apart. It's negative where the gas binds, before it reacts. Only places near the reacting sites were searched.", "eV": {"r²SCAN+rVV10": -0.55, "HSE06-D3(BJ)": -0.78, "rev-vdW-DF2": -0.44, "RPBE": 0.35}, "agreement": "The slab's 3 methods with dispersion agree on the sign, and span 0.34 eV, or 62% of r²SCAN+rVV10's value. RPBE, without dispersion, has the opposite sign to r²SCAN+rVV10.", "zero_point_term_to_add_eV": {"r²SCAN+rVV10": 0.02}}, {"quantity": "reaction energy", "definition": "The energy of the path's end less that of the reactants apart. It's negative where the step releases energy. The product is the minimum in which this path ends, and may not be the lowest.", "eV": {"r²SCAN+rVV10": 0.23, "HSE06-D3(BJ)": 0.02, "rev-vdW-DF2": 0.19, "RPBE": 0.86}, "agreement": "The slab's 3 methods with dispersion agree on the sign, and span 0.21 eV, or 91% of r²SCAN+rVV10's value. RPBE, without dispersion, has the same sign as r²SCAN+rVV10.", "zero_point_term_to_add_eV": {"r²SCAN+rVV10": 0.03}}, {"quantity": "reaction energy to the lowest product found", "definition": "The same equation's energy, to the lowest product of a separate search over sites and conformers, which was built by rule and relaxed by DFT. No path to that product was calculated. This case's series take this value. Its route or site, before it relaxed: SiH₃ goes to a surface As atom and SiH₃ to the other. In it As4 is bonded to Si125, In14 and In13; As6 is bonded to Si126, In17 and In16; Si125 is bonded to H132, H131, H130 and As4; Si126 is bonded to H128, H129, H127 and As6.", "eV": {"r²SCAN+rVV10": -0.99, "HSE06-D3(BJ)": -1.29, "rev-vdW-DF2": -0.72, "RPBE": 0.15}, "agreement": "The slab's 3 methods with dispersion agree on the sign, and span 0.57 eV, or 58% of r²SCAN+rVV10's value. RPBE, without dispersion, has the opposite sign to r²SCAN+rVV10."}], "rate_constants": {"about": "log₁₀ of rates in s⁻¹ over one saddle at one site, by harmonic transition-state theory. Each takes its method's energies, and r²SCAN+rVV10's quantum vibrations of the atoms that the zero-point terms cover, with those under 50 cm⁻¹ raised to that. The spread is that of the methods with dispersion. It isn't the whole error, since tunnelling, other paths, anharmonic motion and the other atoms' entropy are left out. None is given where a barrier is too low for the theory, or from a molecule that the method binds by under 3kT. They haven't been checked against measurements, and aren't rates of growth or etching.", "tables": [{"of": "From the gas over the saddle. It's for a free site and an ideal gas at 1 Torr, and holds while adsorbed molecules mostly desorb again. None is given where they would mostly fill the site.", "rates": [{"celsius": 400, "log10_per_second": {"r²SCAN+rVV10": -8.2, "HSE06-D3(BJ)": -7.1, "rev-vdW-DF2": -7.3, "RPBE": -11.5}, "spread_in_decades": 1.1}, {"celsius": 550, "log10_per_second": {"r²SCAN+rVV10": -6.2, "HSE06-D3(BJ)": -5.3, "rev-vdW-DF2": -5.5, "RPBE": -8.9}, "spread_in_decades": 0.9}, {"celsius": 700, "log10_per_second": {"r²SCAN+rVV10": -4.8, "HSE06-D3(BJ)": -4.0, "rev-vdW-DF2": -4.2, "RPBE": -7.1}, "spread_in_decades": 0.8}]}, {"of": "From the adsorbed complex over the saddle. The molecule can desorb instead, so this doesn't rank gases by how readily they react. In RPBE another saddle or minimum gives a larger rise, so there the step is probably slower.", "rates": [{"celsius": 400, "log10_per_second": {"r²SCAN+rVV10": -1.3, "HSE06-D3(BJ)": -1.9, "rev-vdW-DF2": 0.3, "RPBE": null}, "spread_in_decades": 2.2}, {"celsius": 550, "log10_per_second": {"r²SCAN+rVV10": 1.3, "HSE06-D3(BJ)": 0.8, "rev-vdW-DF2": 2.6, "RPBE": null}, "spread_in_decades": 1.8}, {"celsius": 700, "log10_per_second": {"r²SCAN+rVV10": 3.0, "HSE06-D3(BJ)": 2.6, "rev-vdW-DF2": 4.2, "RPBE": null}, "spread_in_decades": 1.6}]}, {"of": "Backwards from the path's end over the saddle.", "rates": [{"celsius": 400, "log10_per_second": {"r²SCAN+rVV10": 3.7, "HSE06-D3(BJ)": 3.2, "rev-vdW-DF2": 4.2, "RPBE": 5.0}, "spread_in_decades": 1.0}, {"celsius": 550, "log10_per_second": {"r²SCAN+rVV10": 5.2, "HSE06-D3(BJ)": 4.8, "rev-vdW-DF2": 5.6, "RPBE": 6.3}, "spread_in_decades": 0.8}, {"celsius": 700, "log10_per_second": {"r²SCAN+rVV10": 6.2, "HSE06-D3(BJ)": 5.9, "rev-vdW-DF2": 6.5, "RPBE": 7.1}, "spread_in_decades": 0.6}]}]}, "states": {"about": "All of these are r²SCAN+rVV10's, unless a key names another method. An atom's number is its place in the cell, and a bonded neighbour is any atom within about 1.3 times the sum of the covalent radii, which at a saddle can be a mere contact. Energies count from the surface before the step, with any arriving gas far away. An imaginary wavenumber is from DFT's curvature along a direction that the optimiser's model gave, so its size is a lower limit. Stiff vibrations are the harmonic ones above 1300 cm⁻¹, of the atoms around the reacting bonds alone. Bader's charges are left out where their basins were doubtful, and on a slab with covalent bonds between like atoms, where their signs can mislead. Löwdin's are on another scale, and are too positive by the electrons that their orbitals miss, as their mean shows. A slab's gap and edges are those of the whole thin slab at its k-points, surface states and underside included, so they aren't the material's own. Those points omit Γ, so they can overstate even the slab's gap, and serve only to compare states. Where a molecule has no bound empty level, its LUMO is a state of its box. The dipole is the whole cell's, and is positive where its positive end is on top.", "in_order": [{"state": "the surface before the step", "is": "a minimum", "lengths_Å": {"As4–As6": 2.48}, "bonded_neighbours_Å": {"As4": "As6 2.48, In14 2.59, In13 2.71", "As6": "As4 2.48, In17 2.59, In16 2.72"}, "loewdin_charges_e": {"As4": -0.12, "As6": -0.12, "mean of all atoms": 0.03}, "gap_eV": {"r²SCAN+rVV10": 1.1, "HSE06-D3(BJ)": 1.47}, "band_edges_from_the_vacuum_eV": {"r²SCAN+rVV10": {"highest_filled": -5.26, "lowest_empty": -4.15}, "HSE06-D3(BJ)": {"highest_filled": -5.45, "lowest_empty": -3.98}}, "dipole_e_Å": -0.65}, {"state": "the arriving gas", "is": "a molecule of Si₂H₆", "lengths_Å": {"Si125–Si126": 2.34}, "stiff_vibrations_per_cm": [2209, 2214, 2215, 2216, 2224, 2225], "bonded_neighbours_Å": {"Si125": "H130 1.48, H131 1.48, H132 1.48, Si126 2.34", "Si126": "H129 1.48, H128 1.48, H127 1.48, Si125 2.34"}, "loewdin_charges_e": {"Si125": 0.4, "Si126": 0.4, "mean of all atoms": 0.05}, "homo_lumo_gap_eV": {"r²SCAN+rVV10": 7.19, "HSE06-D3(BJ)": 7.45}}, {"state": "the adsorbed complex", "is": "a minimum off the path, the lowest that was found with the gas whole, which may lie at another site", "energy_eV": -0.55, "lengths_Å": {"Si125–Si126": 2.35, "H129–In14": 2.4, "Si126–In14": 3.52}, "stiff_vibrations_per_cm": [2034, 2166, 2185, 2197, 2211, 2232], "bonded_neighbours_Å": {"In14": "As4 2.60, As31 2.61, As27 2.67", "Si125": "H131 1.48, H130 1.49, H132 1.49, Si126 2.35", "Si126": "H127 1.49, H128 1.49, H129 1.51, Si125 2.35", "H129": "Si126 1.51"}, "loewdin_charges_e": {"In14": 0.35, "Si125": 0.4, "Si126": 0.42, "H129": -0.1, "mean of all atoms": 0.03}, "gap_eV": {"r²SCAN+rVV10": 1.11, "HSE06-D3(BJ)": 1.48}, "dipole_e_Å": -0.57}, {"state": "the path's start", "is": "a minimum", "energy_eV": -0.38, "lengths_Å": {"Si125–As6": 4.11, "Si126–As4": 5.21, "Si125–Si126": 2.34, "As4–As6": 2.48}, "stiff_vibrations_per_cm": [2166, 2189, 2207, 2213, 2218, 2230], "bonded_neighbours_Å": {"As4": "As6 2.48, In14 2.59, In13 2.71", "As6": "As4 2.48, In17 2.59, In16 2.72", "Si125": "H132 1.49, H131 1.49, H130 1.49, Si126 2.34", "Si126": "H127 1.48, H128 1.48, H129 1.49, Si125 2.34"}, "loewdin_charges_e": {"As4": -0.12, "As6": -0.13, "Si125": 0.36, "Si126": 0.4, "mean of all atoms": 0.03}, "gap_eV": {"r²SCAN+rVV10": 1.1, "HSE06-D3(BJ)": 1.47}, "dipole_e_Å": -0.57}, {"state": "the saddle", "is": "a saddle", "energy_eV": 1.35, "lengths_Å": {"Si125–As6": 2.38, "Si126–As4": 2.87, "Si125–Si126": 2.85, "As4–As6": 2.48}, "angles_deg": {"Si126–Si125–As6": 83, "As4–As6–Si125": 108, "Si125–Si126–As4": 87, "As6–As4–Si126": 81}, "imaginary_wavenumber_per_cm": 181, "stiff_vibrations_per_cm": [2035, 2115, 2150, 2181, 2194, 2227], "bonded_neighbours_Å": {"As4": "As6 2.48, In14 2.65, In13 2.71, Si126 2.87", "As6": "Si125 2.38, As4 2.48, In17 2.64, In16 2.74", "Si125": "H131 1.48, H132 1.48, H130 1.51, As6 2.38, Si126 2.85", "Si126": "H128 1.49, H127 1.49, H129 1.50, Si125 2.85, As4 2.87"}, "loewdin_charges_e": {"As4": -0.06, "As6": -0.03, "Si125": 0.45, "Si126": 0.24, "mean of all atoms": 0.03}, "gap_eV": {"r²SCAN+rVV10": 0.71, "HSE06-D3(BJ)": 0.93}, "dipole_e_Å": -0.77}, {"state": "the path's end", "is": "a minimum", "energy_eV": 0.23, "lengths_Å": {"Si125–As6": 2.34, "Si126–As4": 2.37, "Si125–Si126": 3.93, "As4–As6": 2.43}, "stiff_vibrations_per_cm": [2195, 2198, 2209, 2221, 2232, 2242], "bonded_neighbours_Å": {"As4": "Si126 2.37, As6 2.43, In13 2.87, In14 3.09", "As6": "Si125 2.34, As4 2.43, In17 2.63, In16 2.70", "Si125": "H131 1.48, H132 1.48, H130 1.48, As6 2.34", "Si126": "H127 1.48, H129 1.48, H128 1.49, As4 2.37"}, "loewdin_charges_e": {"As4": -0.15, "As6": -0.07, "Si125": 0.52, "Si126": 0.47, "mean of all atoms": 0.03}, "gap_eV": {"r²SCAN+rVV10": 0.95, "HSE06-D3(BJ)": 1.23}, "dipole_e_Å": -0.23}]}, "structures": {"about": "Positions in Å of the reacting groups and the atoms that hold them, with the vacuum along +z. The slab is periodic in its plane, so two bonded atoms may be printed a cell apart. The minima and saddles are r²SCAN+rVV10's.", "the path's start": "As4 8.64 7.34 16.25; As6 8.64 9.82 16.25; In13 6.55 6.69 14.65; In14 10.19 6.61 14.32; In16 6.55 10.51 14.66; In17 10.19 10.59 14.32; Si125 6.40 12.84 17.91; Si126 6.79 11.06 19.39; H127 6.49 9.74 18.80; H128 8.21 11.09 19.82; H129 5.92 11.26 20.58; H130 7.34 12.80 16.75; H131 5.02 12.82 17.36; H132 6.61 14.13 18.62", "the saddle": "As4 8.50 7.18 16.39; As6 8.55 9.64 16.08; In13 6.46 6.63 14.69; In14 10.10 6.60 14.36; In16 6.41 10.49 14.59; In17 10.21 10.69 14.30; Si125 8.09 10.66 18.18; Si126 7.42 7.99 18.92; H127 6.51 6.84 18.60; H128 8.63 7.44 19.58; H129 6.69 8.78 19.96; H130 8.62 11.97 17.64; H131 6.68 10.96 18.51; H132 8.95 10.37 19.36", "the path's end": "As4 8.48 8.12 16.66; As6 8.48 10.46 15.97; In13 6.66 6.87 14.82; In14 9.68 6.25 14.52; In16 6.24 10.75 14.50; In17 10.38 10.64 14.15; Si125 8.88 11.93 17.74; Si126 7.45 8.42 18.77; H127 7.23 7.06 19.31; H128 8.36 9.16 19.68; H129 6.16 9.15 18.69; H130 9.12 13.26 17.13; H131 7.69 11.97 18.62; H132 10.08 11.49 18.50"}, "run_times": ["relaxations with the learned potential PET-MAD and D3(BJ) (124 atoms): 26 s on 8 vCPUs (AMD EPYC).", "search for the step's paths with the learned potential PET-MAD and D3(BJ) (132 atoms): 4,795 s on 16 vCPUs (AMD EPYC).", "r²SCAN+rVV10 relaxation in our DFT code, with the learned potential PET-MAD choosing the steps, 12 runs (124 to 132 atoms): 107 to 632 s each on 16 vCPUs (AMD EPYC, AMD EPYC 9755, Intel Xeon).", "r²SCAN+rVV10 single point in our DFT code, with a search for lower electronic states, 15 runs (124 to 132 atoms): 218 to 1,201 s each on 16 vCPUs (AMD EPYC, AMD EPYC 9755, Intel Xeon, Intel Xeon 6975P-C, Intel Xeon Platinum 8488C).", "r²SCAN+rVV10 relaxation of a molecule in our DFT code, with the learned potential PET-MAD choosing the steps (8 atoms): 16 s on 8 vCPUs (AMD EPYC).", "r²SCAN+rVV10 single point of a molecule in our DFT code, with a search for lower electronic states (8 atoms): 25 s on 8 vCPUs (AMD EPYC).", "r²SCAN+rVV10 search for saddles and their ends in our DFT code, with the learned potential PET-MAD choosing the steps (132 atoms): 5,614 s on 16 vCPUs (Intel Xeon).", "search for the lowest product with the learned potential PET-MAD and D3(BJ) (132 atoms): 286 s on 16 vCPUs (AMD EPYC).", "rev-vdW-DF2 single point in our DFT code, with a search for lower electronic states, 2 runs (124 to 132 atoms): 139 to 251 s each on 16 vCPUs (AMD EPYC, Intel Xeon 6975P-C).", "RPBE single point in our DFT code, with a search for lower electronic states, 2 runs (124 to 132 atoms): 146 to 315 s each on 16 vCPUs (AMD EPYC, Intel Xeon 6975P-C).", "HSE06-D3(BJ) single point in our DFT code, with a search for lower electronic states (132 atoms): 54 s on one H100.", "rev-vdW-DF2 single point of a molecule in our DFT code, with a search for lower electronic states (8 atoms): 11 s on 8 vCPUs (AMD EPYC).", "RPBE single point of a molecule in our DFT code, with a search for lower electronic states (8 atoms): 6 s on 8 vCPUs (AMD EPYC).", "HSE06-D3(BJ) single point of a molecule in our DFT code, with a search for lower electronic states (8 atoms): 13 s on 8 vCPUs (AMD EPYC).", "HSE06-D3(BJ) single point in our DFT code, with a search for lower electronic states (124 atoms): 46 s on one H200.", "rev-vdW-DF2 single points on 4 structures in our DFT code, with a search for lower electronic states (132 atoms): 1,588 s on 16 vCPUs (AMD EPYC 9755).", "RPBE single points on 4 structures in our DFT code, with a search for lower electronic states (132 atoms): 1,713 s on 16 vCPUs (AMD EPYC 9755).", "HSE06-D3(BJ) single points on 4 structures in our DFT code, with a search for lower electronic states (132 atoms): 178 s on one H100.", "r²SCAN+rVV10 force constants by finite differences in our DFT code, 5 runs (124 to 132 atoms): 924 to 6,920 s each on 16 vCPUs (AMD EPYC, AMD EPYC 9755, Intel Xeon, Intel Xeon Platinum 8488C).", "r²SCAN+rVV10 force constants by finite differences in our DFT code (8 atoms): 80 s on 8 vCPUs (AMD EPYC)."]}